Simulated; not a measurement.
{"formula": "Ba3SnN", "space_group": "Pm-3m", "property": "magnetocrystalline anisotropy and orbital moments", "method": {"name": "r²SCAN with spin–orbit coupling, by second variation with a local stand-in for r²SCAN's exchange–correlation kernel in the spins' response", "program": "dft", "known_error": "We haven't tested its orbital moments against measurements."}, "notes": ["These values belong to the calculated collinear order, which may well not be the real one, and another order would have others.", "Orbital moments are means over a site's atoms, within atomic spheres, in second variation, and positive where parallel to the atom's spin.", "The finest k-mesh has 256 points, with 99 empty bands and a smearing of 0.1 eV."], "caution": "The crystal's structure or ground state is in some doubt; see the notes after the results.", "values": {"anisotropy_constant_MJ_per_m3": null, "orbital_moments_μB": {"spins along a": {"N": -0.013}}}, "structure": {"cell": {"a": 5.499}, "sites": [["Ba", "3c", 0, 0.5, 0.5], ["Sn", "1a", 0, 0, 0], ["N", "1b", 0.5, 0.5, 0.5]], "relaxed_in": "r²SCAN+rVV10", "starting_structure": "a calculated one from the Alexandria database"}, "ground_state": {"method": "r²SCAN+rVV10", "program": "dft", "energy_above_hull_meV_per_atom": 68, "magnetic_order": "ferromagnetic", "kind_of_order_is_decided_in_this_method": false}, "notes_on_the_results": {"notes": ["Spin–orbit coupling is added to the collinear state by second variation. In r²SCAN the spin moments within atomic spheres are N 0.34 μB.", "The crystal and its order are cubic, so to second order in the coupling no direction is favoured. The fourth-order constant that is left isn't calculated. In a metal it is usually some hundredths of a MJ/m³, but can be much more where an atom has a large orbital moment.", "The remaining notes are on the crystal's structure and ground state.", "Another structure of this formula, one from Alexandria in space group P6_3/mmc, lies 54 meV per atom below the crystal.", "The magnetic order is undecided, since the lowest states are too close to rank with confidence. DFT often gives a metal weak moments that the real one lacks, so this one's may not be real."]}, "run_times": {"this_property": ["r²SCAN single point with force-theorem magnetic anisotropy (5 atoms, 256 k-points, spin-polarised): 60 s on 4 vCPUs (Intel Xeon)."]}}